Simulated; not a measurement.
{"formula": "RuRh4Pd", "space_group": "P4/mmm", "property": "electric field gradients and quadrupole couplings", "method": {"name": "r²SCAN", "program": "our DFT code", "known_error": "In our tests on 74 crystals, none a known magnet or with a U, 83 quadrupole couplings lay typically 10% from the measured ones, but small ones can be far off, and in four salts with nearly degenerate d orbitals Fe's Mössbauer splittings were mostly 1.6 to 3 times too large."}, "notes": ["The gradients are for atoms at rest. Vzz is the tensor's principal value of largest size. A coupling is the size of eQVzz/h, for the isotope's tabulated quadrupole moment Q (Stone, IAEA, INDC(NDS)-0833, 2021). A site's number counts its element's sites in the structure's order.", "The gradient at Pd is what is left of large parts that cancel. In our repeats of gradients over 0.3 × 10²¹ V/m² that passed our other checks, our DFT code's and VASP's sizes differed by over a quarter at 3 of 36 sites of Pd and 12 of 55 of Pt.", "The gradients are those of the magnetic state, whose order, uneven filling of the orbitals or slight distortion can give a site a gradient or an asymmetry that the structure's symmetry forbids. Where it makes a site's atoms differ, the largest is given. An NQR line leaves out the hyperfine field of that order, which would split it."], "caution": "Some of these results are doubtful; see the notes after them.", "structure": {"cell": {"a": 2.688, "c": 11.522}, "sites": [["Ru", "1a", 0, 0, 0], ["Rh", "2g", 0, 0, 0.328], ["Rh", "2h", 0.5, 0.5, 0.1624], ["Pd", "1d", 0.5, 0.5, 0.5]], "relaxed_in": "r²SCAN", "starting_structure": "a calculated one from the Alexandria database"}, "values": {"sites": {"Ru": {"Vzz_1e21_V_per_m2": -1.17, "asymmetry": 0.0, "isotope": "101Ru", "quadrupole_coupling_size_MHz": 13.0, "highest_NQR_line_MHz": 3.89}, "Rh1": {"Vzz_1e21_V_per_m2": -0.42, "asymmetry": 0.0}, "Rh2": {"Vzz_1e21_V_per_m2": 0.04}, "Pd": {"Vzz_1e21_V_per_m2": 1.83, "asymmetry": 0.0, "Vzz_axis": "along c", "isotope": "105Pd", "quadrupole_coupling_size_MHz": 29.1, "highest_NQR_line_MHz": 8.74}}}, "ground_state": {"method": "r²SCAN", "program": "our DFT code", "energy_above_hull_meV_per_atom": 53, "magnetic_order": "ferromagnetic", "kind_of_order_is_decided_in_this_method": false}, "notes_on_the_results": {"notes": ["By Löwdin's projections, Pd's d orbitals hold 9.20 electrons, and dxy + dx²−y² − (dxz + dyz)/2 − dz² is +0.04, with z along the axis of Vzz. These counts move charge from anions to cations, so they compare only between sites with like neighbours, and to about 0.03 electron. A positive imbalance makes Vzz more positive, but uneven p orbitals, which aren't counted, often outweigh it.", "At Ru, Rh1 and Rh2, a coarser mesh of k-points may change the gradient by up to a quarter, or by 0.04 × 10²¹ V/m² where it is small.", "At Rh2 the asymmetry comes out as 0.00. Only Vzz is given as a value, and it shows only that the gradient is near zero, since in a metal so small a one may be mostly the k-mesh's noise.", "The remaining notes are on the crystal's structure and ground state.", "The magnetic order is undecided, since the lowest states are too close to rank with confidence. DFT often gives a metal weak moments that the real one lacks, so this one's may not be real."]}, "run_times": {"this_property": ["Our DFT code, r²SCAN single point with electric field gradients, 2 runs (6 atoms, spin-polarised): 21 s (2,312 k-points) and 68 s (4,500 k-points) on 16 vCPUs (AMD EPYC).", "Our DFT code, r²SCAN single point (6 atoms, 1,296 k-points, spin-polarised): 78 s on 4 vCPUs (AMD EPYC).", "Together these used 29 vCPU-minutes."]}}